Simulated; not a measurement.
{"formula": "MnOsSb2O6", "space_group": "P2_1/c", "property": "Mössbauer parameters", "of": {"nucleus": "189Os"}, "method": {"name": "r²SCAN", "program": "dft", "known_error": "These runs use the DFT code's usual PAW data, as the ground state did."}, "notes": ["The parameters are for atoms at rest. Velocities are for the γ ray of 36.2 keV. They are calculated without the U, on the structure and in the magnetic order that r²SCAN+U gave. The coupling is eQVzz, for the ground level's tabulated quadrupole moment Q of +860 mb (Stone, IAEA, INDC(NDS)-0833, 2021).", "The hyperfine field rests on the calculated magnetic order, leaves out its orbital and dipolar parts, which can be as large, and isn't given as a value. It has hardly been tested at this nucleus, and may be several times off.", "The isomer shift is against a source of ¹⁸⁹Ir, from the density at the nucleus by a straight line that is fitted to the measured shifts of 5 sites. So few sites, none of them in an alloy, make the known error itself unsure, and three of them are complex ions, which we calculated in salts of our own choice. We haven't compared this nucleus's calculated couplings with measured ones.", "Spin–orbit coupling is left out, which can move the gradients at and beside Os and Sb. In our tests it moved some heavy elements' by next to nothing, and Bi's in Bi₂Se₃ by over half.", "The gradients are those of the magnetic state, whose order, uneven filling of the orbitals or slight distortion can give a site a gradient or an asymmetry that the structure's symmetry forbids.", "The gradient at Os depends on how its open d shell is filled, which spin–orbit coupling, left out here, can change. In our tests on four salts of Fe with nearly degenerate d orbitals, the splittings were mostly 1.6 to 3 times too large.", "Where the asymmetry is near 1, the signs and Vzz's axis say little.", "The remaining notes are on the crystal's structure and ground state.", "The magnetic orders were compared without spin–orbit coupling, which is strong on Os, and can change which is lowest.", "r²SCAN+U can choose the wrong magnetic order, or give one to a crystal that really has none."], "caution": "The crystal's structure or ground state is in some doubt; see the notes after the results.", "values": {"sites": {"Os": {"isomer_shift_mm_per_s": 1.12, "quadrupole_coupling_mm_per_s": -10.83, "Vzz_1e21_V_per_m2": -15.2, "asymmetry": 0.94, "Vzz_axis": "at 65° to its shortest bond (to O)", "contact_hyperfine_field_T": null}}}, "structure": {"cell": {"a": 5.367, "b": 6.067, "c": 9.377, "beta": 125.26}, "sites": [["Mn", "2a", 0, 0, 0], ["Os", "2d", 0.5, 0, 0.5], ["Sb", "4e", 0.2611, 0.028, 0.7418], ["O", "4e", 0.106, 0.045, 0.2577], ["O", "4e", 0.1982, 0.6609, 0.0382], ["O", "4e", 0.4262, 0.2061, 0.0617]], "relaxed_in": "r²SCAN+U (U = 1.7 eV on Mn)", "starting_structure": "a calculated one from the Open Quantum Materials Database"}, "ground_state": {"method": "r²SCAN+U", "program": "dft", "energy_above_hull_meV_per_atom": 277, "magnetic_order": "ferrimagnetic"}, "notes_on_the_results": {"notes": ["At Os the calculation gives a contact hyperfine field of +83.8 T, counted as positive along the crystal's net spin moment.", "By Löwdin's projections in the DFT code, Os's d orbitals hold 6.05 electrons, and dxy + dx²−y² − (dxz + dyz)/2 − dz² is −0.33, with z along the axis of Vzz. These counts move charge from anions to cations, so they compare only between sites with like neighbours, and to about 0.03 electron. A positive imbalance makes Vzz more positive, but uneven p orbitals, which aren't counted, often outweigh it.", "The remaining notes are on the crystal's structure and ground state.", "The electrons with a U may settle in several states, and this is the lowest that a search found in this cell.", "The crystal has moments on Os, which has no U, and in our tests on such compounds the gap in r²SCAN+U was typically a third of HSE06's."]}, "run_times": {"this_property": ["r²SCAN single point with electric field gradients (20 atoms, 144 k-points, spin-polarised): 82 s on 4 vCPUs (Intel Xeon).", "r²SCAN single point (20 atoms, 36 k-points, spin-polarised): 69 s on 4 vCPUs (Intel Xeon).", "r²SCAN single point, 2 runs (20 atoms, 144 k-points, spin-polarised): 21 to 71 s each on 16 vCPUs.", "Together these used 35 vCPU-minutes."]}}